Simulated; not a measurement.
{"formula": "Ba6AuO2", "space_group": "C2/c", "property": "electric field gradients and quadrupole couplings", "method": {"name": "r²SCAN+rVV10", "program": "dft", "known_error": "In our tests on 74 crystals, none a known magnet or with a U, 83 quadrupole couplings lay typically 10% from the measured ones, but small ones can be far off, and in four salts with nearly degenerate d orbitals Fe's Mössbauer splittings were mostly 1.6 to 3 times too large."}, "notes": ["The gradients are for atoms at rest. Vzz is the tensor's principal value of largest size. A coupling is the size of eQVzz/h, for the isotope's tabulated quadrupole moment Q (Stone, IAEA, INDC(NDS)-0833, 2021). A site's number counts its element's sites in the structure's order. The gradients are calculated with harder PAW data than usual, which can change the gradients at elements other than Au by about a tenth.", "Spin–orbit coupling is left out, which can move the gradients at and beside Au. In our tests it moved some heavy elements' by next to nothing, and Bi's in Bi₂Se₃ by over half.", "The gradients are those of the magnetic state, whose order, uneven filling of the orbitals or slight distortion can give a site a gradient or an asymmetry that the structure's symmetry forbids. Where it makes a site's atoms differ, the largest is given. An NQR line leaves out the hyperfine field of that order, which would split it.", "The remaining notes are on the crystal's structure and ground state.", "r²SCAN+rVV10 can give a metal moments that are too large, or that the real one lacks, and can choose the wrong order."], "caution": "Some of these results are doubtful; see the notes after them.", "structure": {"cell": {"a": 15.167, "b": 13.762, "c": 7.791, "beta": 103.78}, "sites": [["Ba", "8f", 0.1261, 0.2256, 0.126], ["Ba", "8f", 0.1281, 0.4166, 0.6456], ["Ba", "8f", 0.1516, 0.0609, 0.5737], ["Au", "4e", 0, 0.3987, 0.25], ["O", "8f", 0.2021, 0.0798, 0.2844]], "relaxed_in": "r²SCAN+rVV10", "starting_structure": "a calculated one from the Alexandria database"}, "values": {"sites": {"Ba1": {"Vzz_1e21_V_per_m2": -18.5, "asymmetry": 0.12, "isotope": "137Ba", "quadrupole_coupling_size_MHz": 106, "highest_NQR_line_MHz": 53.0}, "Ba2": {"Vzz_1e21_V_per_m2": -17.8, "asymmetry": 0.33, "isotope": "137Ba", "quadrupole_coupling_size_MHz": 101, "highest_NQR_line_MHz": 51.6}, "Ba3": {"Vzz_1e21_V_per_m2": -20.7, "asymmetry": 0.55, "isotope": "137Ba", "quadrupole_coupling_size_MHz": 118, "highest_NQR_line_MHz": 62.0}, "O": {"Vzz_1e21_V_per_m2": -0.57, "asymmetry": 0.59, "isotope": "17O", "quadrupole_coupling_size_MHz": 0.351, "highest_NQR_line_MHz": 0.099}}}, "ground_state": {"method": "r²SCAN+rVV10", "program": "dft", "energy_above_hull_meV_per_atom": 55, "magnetic_order": "ferromagnetic", "kind_of_order_is_decided_in_this_method": false}, "notes_on_the_results": {"notes": ["By Löwdin's projections, Au's d orbitals hold 9.70 electrons, and dxy + dx²−y² − (dxz + dyz)/2 − dz² is 0.00, with z along the axis of Vzz. These counts move charge from anions to cations, so they compare only between sites with like neighbours, and to about 0.03 electron. A positive imbalance makes Vzz more positive, but uneven p orbitals, which aren't counted, often outweigh it.", "At Ba1, Ba2, Ba3 and O, a coarser mesh of k-points may change the gradient by up to a quarter, or by 0.04 × 10²¹ V/m² where it is small.", "The remaining notes are on the crystal's structure and ground state.", "The magnetic order is undecided, since a rougher run with opposed spins, which are slight within the atomic spheres, ended near or below parallel spins and wasn't followed up."]}, "run_times": {"this_property": ["r²SCAN+rVV10 single point with electric field gradients, 2 runs (18 atoms, spin-polarised, 800 eV cutoff): 7.8 min (147 k-points) and 30 min (288 k-points) on 16 vCPUs (AMD EPYC).", "r²SCAN+rVV10 single point (18 atoms, 147 k-points, spin-polarised): 3.5 min on 16 vCPUs (AMD EPYC).", "Together these used 11 vCPU-hours."]}}